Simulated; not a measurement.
{"formula": "KAg2RuBr8", "space_group": "P-1", "property": "magnetic ground state among collinear orders", "method": {"name": "r²SCAN+rVV10", "program": "dft", "known_error": "On oxides and halides that come out as metals without a U in our tests, it told rightly whether a magnet has a net moment or is an antiferromagnet in 25 of 44, and gave moments to 32 of 38 that have no magnetic order. Its competing phases and elements may have used any of our builds. Put on one zero, their energies agreed within 0.13 meV per atom in nine of ten, but about one magnetic run in fifty ended in another state."}, "notes": ["The moments are spins alone, and a site's is that within a sphere whose radius is about 0.4 of its atom's shortest bond. That holds only a third to three quarters of a 4d or 5d ion's spin.", "A label such as Br1 counts that element's sites, in the structure's order.", "Without a U, r²SCAN+rVV10 can turn an insulating oxide or halide with moments into a metal.", "r²SCAN+rVV10 can give a metal moments that are too large, or that the real one lacks, and can choose the wrong order."], "caution": "Some of these results are doubtful; see the notes after them.", "structure": {"cell": {"a": 6.251, "b": 6.653, "c": 8.679, "alpha": 90.62, "beta": 94.18, "gamma": 110.88}, "sites": [["K", "1a", 0, 0, 0], ["Ag", "2i", -0.0015, 0.5261, 0.2367], ["Ru", "1b", 0, 0, 0.5], ["Br", "2i", 0.2384, 0.2492, 0.3173], ["Br", "2i", 0.2346, 0.7676, 0.4825], ["Br", "2i", 0.2682, 0.2249, 0.7146], ["Br", "2i", 0.2938, 0.6939, -0.0129]], "relaxed_in": "r²SCAN+rVV10", "starting_structure": "a calculated one from the Alexandria database"}, "values": {"magnetic_order": "antiferromagnetic", "kind_of_order_is_decided_in_this_method": true, "net_moment_μB_per_formula_unit": 0.0, "site_moments_μB": {"Ag": [0.08, -0.08], "Ru": [1.18, -1.18], "Br1": [0.04, -0.04], "Br2": [0.04, -0.04], "Br3": [0.07, -0.07], "Br4": [0.05, -0.05]}, "list_of_orders": [{"order": "the ground state's order (spins opposed in none of the Ru–Ru pairs at 6.25 Å, all at 6.66 Å and all at 8.67 Å)", "energy_meV_per_magnetic_atom": -9.4}, {"order": "spins opposed in all of the Ru–Ru pairs at 6.25 Å, none at 6.66 Å and none at 8.67 Å", "energy_meV_per_magnetic_atom": -7.8}, {"order": "spins opposed in all of the Ru–Ru pairs at 6.25 Å, none at 6.66 Å and all at 8.67 Å", "energy_meV_per_magnetic_atom": -4.4}, {"order": "spins opposed in none of the Ru–Ru pairs at 6.25 Å, all at 6.66 Å and none at 8.67 Å", "energy_meV_per_magnetic_atom": -3.4}, {"order": "parallel spins", "energy_meV_per_magnetic_atom": 0}]}, "ground_state": {"method": "r²SCAN+rVV10", "program": "dft", "energy_above_hull_meV_per_atom": 41}, "notes_on_the_results": {"notes": ["By their coarse meshes of k-points, the list's energies can be several meV off.", "Spins are parallel out to 6.25 Å, and opposed in all of the Ru–Ru pairs at 6.65 Å and in all at 7.33 Å. The spins form alternating (0 1 −1) layers, 5.1 Å apart. With its spins parallel, the net moment is 1.39 μB per formula unit, which counts the spin outside the spheres too.", "This is the lowest state found from 16 collinear starts. The list's distances and energies, per Ru, are from rougher runs with fewer k-points, on the structure relaxed from parallel spins. With the two compared states relaxed and with the full k-points, this state lies 10.1 meV per Ru below parallel spins. The list leaves out further states, from +0.2 up.", "The ground state leaves out spin–orbit coupling, which is strong on Ru, and can change or remove the moments, and with them the order and any gap."]}}